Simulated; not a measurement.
{"formula": "CdI2", "space_group": "R-3m", "property": "electric field gradients and quadrupole couplings", "method": {"name": "r²SCAN+rVV10", "program": "dft", "known_error": "In our tests on 74 crystals, 83 quadrupole couplings of various elements lay typically 10% from the measured ones, and within 25% four times in five, though small ones can be far off."}, "notes": ["The gradients are for atoms at rest. Vzz is the tensor's principal value of largest size. A coupling is the size of eQVzz/h, for the isotope's tabulated quadrupole moment Q (Stone, IAEA, INDC(NDS)-0833, 2021). A site's number counts its element's sites in the structure's order.", "Spin–orbit coupling is left out, which can move the gradients at and beside I. In our tests it moved some heavy elements' by next to nothing, and Bi's in Bi₂Se₃ by over half.", "The remaining notes are on the crystal's structure and ground state.", "The gap of a halide in r²SCAN+rVV10 is typically 25 to 35% too narrow, by our tests.", "With spin–orbit coupling a gap in r²SCAN+rVV10 is usually too narrow, so it needn't be nearer the real one than the gap without."], "values": {"sites": {"Cd1": {"Vzz_1e21_V_per_m2": -0.016, "asymmetry": 0.0}, "Cd2": {"Vzz_1e21_V_per_m2": 0.0}, "I1": {"Vzz_1e21_V_per_m2": -4.92, "asymmetry": 0.0, "Vzz_axis": "along c", "isotope": "127I", "quadrupole_coupling_size_MHz": 81.9, "highest_NQR_line_MHz": 24.6}, "I2": {"Vzz_1e21_V_per_m2": -5.2, "asymmetry": 0.0, "Vzz_axis": "along c", "isotope": "127I", "quadrupole_coupling_size_MHz": 86.4, "highest_NQR_line_MHz": 25.9}, "I3": {"Vzz_1e21_V_per_m2": -4.78, "asymmetry": 0.0, "Vzz_axis": "along c", "isotope": "127I", "quadrupole_coupling_size_MHz": 79.5, "highest_NQR_line_MHz": 23.8}}}, "structure": {"cell": {"a": 4.246, "c": 62.05}, "sites": [["Cd", "3a", 0, 0, 0], ["Cd", "6c", 0, 0, 0.4444], ["I", "6c", 0, 0, 0.1388], ["I", "6c", 0, 0, 0.2499], ["I", "6c", 0, 0, 0.3611]], "relaxed_in": "r²SCAN+rVV10", "starting_structure": "a calculated one from the Materials Project"}, "ground_state": {"method": "r²SCAN+rVV10", "program": "dft", "energy_above_hull_meV_per_atom": 0, "magnetic_order": "none"}, "notes_on_the_results": {"notes": ["By Löwdin's projections, I1's p orbital along the axis of Vzz holds 1.87 electrons, and the two across it 1.84 each on average; I2's p orbital along the axis of Vzz holds 1.87 electrons, and the two across it 1.84 each on average; I3's p orbital along the axis of Vzz holds 1.87 electrons, and the two across it 1.84 each on average. These counts move charge from anions to cations, so they compare only between sites with like neighbours, and to about 0.03 electron. In our tests an imbalance of under 0.2 electron followed the gradient poorly.", "At Cd2, Vzz is under 0.005 in size, and is counted as zero."]}, "run_times": {"this_property": ["r²SCAN+rVV10 single point with electric field gradients (9 atoms, 169 k-points): 21 s on 4 vCPUs (AMD EPYC).", "r²SCAN+rVV10 single point (9 atoms, 169 k-points): 24 s on 4 vCPUs (AMD EPYC).", "Together these used 3.0 vCPU-minutes."]}}